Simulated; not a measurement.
{"formula": "ScGaGe2", "space_group": "I4/mmm", "property": "optical response and colour of a metal", "method": {"name": "r²SCAN", "program": "dft", "known_error": "In our tests on 21 metals, its reflectance near 633 nm missed the measured one by 4 percentage points in the median, but by 19 to 28 in copper, TiN and AuAl₂, and in an earlier test by 38 in VN."}, "notes": ["The spectrum is that of independent particles, without local fields or spin–orbit coupling. The free electrons' damping isn't calculated, but taken as 0.1 eV. The transitions between bands are smeared by 0.1 eV, and their lifetimes, which would smooth peaks and dips, are left out.", "A reflectance is a flat surface's at normal incidence, and the colour is that of its mirror reflection in daylight. They and ε are means over polarisations. The film is free-standing and has that mean ε, and the sunlight is AM1.5G. The sphere is far smaller than the wavelength, and a value for a range is a mean over photon energy.", "The lowest plasmon is taken as the first energy at which ε₁ rises through zero with an ε₂ under 2, or under 5 if that zero is sharp. The strongest peak of energy loss can lie far higher. Over 8 eV ε₁ often grazes zero, so the plasmon can be many eV wide, and another zero could have counted. Its energy hasn't been tested against measurement."], "values": {"unscreened_plasma_energy_of_free_electrons_eV": 6.27, "least_unscreened_plasma_energy_over_polarisations_eV": 5.3, "polarisation_of_plasmon_and_onset": "across c", "lowest_plasmon_eV": 15.53, "interband_onset_eV": null, "reflectance_percent": {"450 nm": 73, "550 nm": 69, "633 nm": 69, "650 nm": 69}, "permittivity_at_633_nm": {"ε1": -11, "ε2": 39}, "interband_ε2": {"0.5 eV": 69, "0.75 eV": 56, "1 eV": 51, "1.25 eV": 51, "1.5 eV": 49, "2 eV": 38, "3 eV": 19, "5 eV": 7.4}, "plasmonic_quality_−ε1/ε2_at_633_nm": 0.29, "colour_CIELAB": {"L*": 87, "a*": 0, "b*": -2, "C*": 2}, "sunlight_absorbed_by_an_opaque_piece_percent": 28, "daylight_through_a_10_nm_film_percent": 9, "width_of_hyperbolic_range_eV": 0.0, "absorption_of_a_small_sphere_in_water_um2_per_um3": {"400 to 700 nm": 7.3, "700 to 1350 nm": 2.7}, "mean_interband_ε2_from_800_to_2500_nm": 54}, "structure": {"cell": {"a": 4.026, "c": 8.71}, "sites": [["Sc", "2a", 0, 0, 0], ["Ga", "2b", 0, 0, 0.5], ["Ge", "4d", 0, 0.5, 0.25]], "relaxed_in": "r²SCAN", "starting_structure": "a calculated one from the Alexandria database"}, "ground_state": {"method": "r²SCAN", "program": "dft", "energy_above_hull_meV_per_atom": 147, "magnetic_order": "none"}, "notes_on_the_results": {"notes": ["The free electrons' plasma energy is 6.27 eV (6.7 across c and 5.3 along c). The plasmon is given for light polarised across c, where the crystal conducts best. With the transitions between bands, the lowest plasmon lies at 15.53 eV, where that polarisation's ε₁ rises through zero and ε₂, with the free electrons' part, is 0.14.", "For light polarised across c, the ε₂ of the transitions between bands is already over 1 at 0.3 eV, the lowest energy that is looked at, so no onset is given. A clear window, in which it stays under 1 just above the plasmon, is looked for only where the plasmon lies under 5 eV.", "At 633 nm, by axis, ε is −18 + 40i across c and 1.9 + 39i along c. Depending on the polarisation, it reflects 72% across c and 63% along c, a contrast of 9 points.", "The absorption of a small sphere of it in water has no strong, clear peak between 0.5 and 5 eV, but rises to 63 μm² per μm³ by 5 eV. The sphere's plasmon needs ε₁ near −3.5 and a small ε₂.", "From 0.79 eV to 2.30 eV, ε₁ is negative for one polarisation and positive for another. But to count as hyperbolic it has to be larger in size than ε₂ in both, and no such range is 0.05 eV wide. Within that stretch it comes nearest at 1.52 eV, where ε is −13 + 54i across c and 7.3 + 42i along c."]}, "run_times": {"this_property": ["r²SCAN single point with independent-particle optics (4 atoms, 864 k-points, 54 bands, k·p interpolation between the k-points): 22 s on 4 vCPUs (AMD EPYC)."]}}